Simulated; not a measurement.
{"property": "core-level binding energies and their shifts (XPS)", "surface": "amorphous SiO₂ with 4.1 OH per nm²", "species": "What this step leaves on the surface.", "step": "Later ligand exchange, on amorphous SiO₂ with 4.1 OH per nm²: first SiCl₄ binds at O–H and loses Cl as HCl; and in this step the grafted group loses Cl as HCl to another O–H", "equation": "O–H* + O–SiCl₃* → (O)₂SiCl₂* + HCl", "notation": "A star marks what is bound to the surface. The atoms before a grafted atom count the surface's hydrogens that its ligands have taken, and it may be bonded to more.", "molecules": ["SiCl₄, silicon tetrachloride", "HCl, hydrogen chloride"], "structure_from": "r²SCAN+rVV10 in our DFT code relaxed it, after a search with a learned potential. In that functional the step's energy is +0.36 eV, where a negative one is downhill. That doesn't show that the step occurs, and the product may have lower forms.", "series": ["Core levels after a step on several surfaces: first SiCl₄ binds at X–H and loses Cl as HCl; and in this step the grafted group loses Cl as HCl to another X–H, changing the surface", "Core levels after a step on amorphous SiO₂ with 4.1 OH per nm²: first MCl₄ binds at O–H and loses Cl as HCl; and in this step the grafted group loses Cl as HCl to another O–H, changing the central atom M", "Core levels after a step on amorphous SiO₂ with 4.1 OH per nm²: first SiL₄ binds at O–H and loses L as HL; and in this step the grafted group loses L as HL to another O–H, changing the ligand L", "Core levels after a step on amorphous SiO₂ with 4.1 OH per nm²: first a precursor of Si binds at O–H and loses Cl as HCl; and in this step the grafted group loses Cl as HCl to another O–H, changing the rest of the precursor", "Core levels after a step on amorphous SiO₂ with 4.1 OH per nm²: SiCl₄ loses one Cl after another, the first as it arrives from the gas, changing the number of ligands already lost"], "slab": "The slab was cut from a glass that the learned potential PET-MAD-S 1.6 quenched from the melt, and that r²SCAN+rVV10 relaxed to zero stress. Its lower part is held, and the cut bonds there are capped with H or OH. That potential chose which silanols to condense, and annealed the top, and r²SCAN+rVV10 then chose among several forms. Here its cell has 60 O, 30 Si, 10 H and 2 Cl in all, on 1.45 nm², which makes 0.69 of the added species per nm². This is one patch of 1.5 nm² of one glass, whose sites differ from each other and from other patches'. It has strained small rings, and hollows about 5 Å deep. The clean face is metastable, as a rearranged form of a slab of 101 atoms lies about 1.6 eV lower in r²SCAN+rVV10.", "definition": "A binding energy is the energy that takes one electron out of that atom's core shell, with the other electrons relaxed and the nuclei held, as in the main line of an X-ray photoelectron spectrum (XPS). It counts from the clean face's vacuum level, with the substrate's own lines held where they are on the clean face, as spectra are aligned in practice. A measured spectrum counts from the sample's Fermi level, and so lies several eV lower, so it's the distances between the lines here, the substrate's included, that compare with one. A shift is this line less the other, so that a positive one is a higher binding energy. Its initial-state part is the change in the depth of the shell's Kohn–Sham level without a hole, and its final-state part is the rest, which is negative where the hole is better screened. Satellites, multiplets and vibrations are left out.", "method": "Plane-wave PAW DFT in VASP 6.6.1, in r²SCAN, HSE06 and PBEsol, all on that one structure, with a cutoff of 450 eV, real-space projectors, Gaussian smearing of 0.05 eV, the Γ point, and the Coulomb kernel cut off across the vacuum. The PAW files are O, Si_GW, H and Cl_GW. Each energy is the difference of two self-consistent total energies, with and without the hole (ΔSCF). The hole is spherical and has no spin, and the rest of the core is frozen. The runs have no spin. The electron leaves the slab. Our own classical correction turns the thin slab, with a hole in every cell, into a thick solid with one hole. It treats the hole as a charge in a layered dielectric (after Komsa and Pasquarello, Phys. Rev. Lett. 110, 095505, 2013), whose permittivity is the slab's own answer to a field in r²SCAN. With a hole the bands' fillings are held, with few or no empty bands, so VASP's warnings of too few bands and of their order are expected. The energy is minimised until a step gains under 3 meV, or for at most 16 steps (twice, if those still gain over 30), in PBEsol from the ground state's orbitals, and then in each other functional from the last one's. That aims at the state which grows out of the ground state, though where the hole pulls an empty level down, electrons can drift into it. Charges are Bader's, from critic2, and count the hole's own. They're only a rough guide to a shift, since a hole makes its atom's basin swell, and the border between two atoms of one element moves easily. So a species' gain of Bader electrons overstates what the hole draws from the slab, most of all where its atom is bonded to the surface. A bond here is a distance within about 0.4 Å of the sum of two covalent radii. For H that is 0.3 Å, so a line's fragment may be named without an H that bridges to the surface.", "scale": "The calculation gives only differences, so each functional is made to match one measured line of each element, which no shift depends on: Si 2p3/2 at 107.1 eV in SiH4 gas (our estimate from the 107.3 eV that Ozaki et al., 2016 give for Si 2p, which we take for the doublet's centre); Cl 2p3/2 at 207.39 eV in HCl gas (as given by Beach, 1985); O 1s at 539.9 eV in H2O gas (as given by Ozaki et al., 2016).", "known_errors": "Our lab check was on OH, water and small molecules on oxides, half of them on TiO₂. r²SCAN missed 14 measured shifts between two lines of one element in one sample by 0.30 eV on average, or 11% of their mean size (HSE06 by 0.31 eV and PBEsol by 0.29 eV), and by 1.1 at most, and had the right sign in 14 of the 14 of 0.2 eV or more. It missed 4 distances between lines of unlike elements by 0.34 eV on average, or 0.16% (HSE06 by 0.26 eV and PBEsol by 0.53 eV), and by 0.5 at most. That met our own marks. It had no case like this one, with such a species on this sort of substrate, so these values' errors may be larger. On the molecules by which we chose the PAW files, r²SCAN's shifts differed on average from those of all-electron PySCF, whose whole core relaxes, by 0.18 eV for Si (7%; 6 molecules; 0.11 eV in the final-state part alone), 0.09 eV for Cl (3%; 7 molecules; 0.03 eV in the final-state part alone) and 0.03 eV for O (2%; 8 molecules; 0.05 eV in the final-state part alone). In tests on a few insulators and semiconductors, a line moved by 0.03 eV on average and 0.16 at most with the holes twice as far apart, at the same coverage (21 holes, in PBEsol); by 0.03 eV on average and 0.10 at most with a thicker slab (9 holes, in PBEsol); by 0.01 eV on average and 0.08 at most with a finer k-mesh (15 holes, in PBEsol); by 0.03 eV on average and 0.13 at most with a cutoff of 600 eV and exact projectors (9 holes, in r²SCAN). Between our thin slabs of one compound, the distance of the substrate's own lines from each other varies by up to about 0.4 eV (0.7 in SrTiO₃). No shift of a surface species from a free molecule was checked against measurements, and such a one also has the error of the face's vacuum level. The lines are for this coverage, and include the field of the species in the other cells. In three PBEsol tests outside metals, a quarter of the coverage moved a line by 0.14 to 0.37 eV, or 14 to 27% of the species' change to the vacuum level. A line also depends on its structure: bonds 0.02 Å shorter moved one molecule's Hf 4f by 0.22 eV.", "substrate": {"about": "Its own lines are of a hole on one atom near the clean slab's middle, which is only 5 Å under its outermost atoms, moved by their initial-state shifts to the mean of that element's atoms there.", "binding_energy_eV": {"Si 2p3/2": {"r²SCAN": 108.86, "HSE06": 108.91, "PBEsol": 108.59}, "O 1s": {"r²SCAN": 538.2, "HSE06": 538.17, "PBEsol": 538.16}}, "standard_deviation_of_those_atoms'_levels_in_r²SCAN_eV": {"Si": 0.18, "O": 0.16}, "electronic_permittivity_in_the_slab's_middle_in_r²SCAN": 2.3, "change_of_the_vacuum_level_from_the_clean_face's_in_r²SCAN_eV": 0.18}, "lines": [{"line": "Si 2p3/2", "atom": "Si1", "which_is": "Si in Cl2Si, bonded to 2 Cl, and to 2 O of the surface", "atoms_like_it_with_itself": 1, "bond_lengths_ang": {"Cl": [2.02, 2.02], "surface O": [1.62, 1.64]}, "height_over_the_clean_face's_outermost_heavy_atom_ang": 0.5, "binding_energy_eV": {"r²SCAN": 109.53, "HSE06": 109.59, "PBEsol": 109.27}, "shifts": [{"from": "the substrate's own line", "eV": {"r²SCAN": 0.67, "HSE06": 0.68, "PBEsol": 0.68}, "initial-state_part_in_r²SCAN_eV": 0.78, "final-state_part_in_r²SCAN_eV": -0.11}, {"from": "free SiCl4's Si bonded to 4 Cl", "eV": {"r²SCAN": -0.67, "HSE06": -0.69, "PBEsol": -0.71}, "initial-state_part_in_r²SCAN_eV": -0.34, "final-state_part_in_r²SCAN_eV": -0.33}], "in_r²SCAN": {"bader_charge_without_and_with_the_hole_e": [3.08, 2.94], "species'_gain_of_bader_electrons_with_the_hole": 0.4, "correction_for_the_hole's_images_already_included_eV": 2.44}}, {"line": "Cl 2p3/2", "atom": "Cl2", "which_is": "Cl in Cl2Si, bonded to Si", "atoms_like_it_with_itself": 2, "bond_lengths_ang": {"Si": [2.02]}, "height_over_the_clean_face's_outermost_heavy_atom_ang": 2.1, "binding_energy_eV": {"r²SCAN": 206.16, "HSE06": 206.16, "PBEsol": 206.1}, "shifts": [{"from": "free SiCl4's Cl bonded to Si", "eV": {"r²SCAN": -0.56, "HSE06": -0.56, "PBEsol": -0.6}, "initial-state_part_in_r²SCAN_eV": -0.06, "final-state_part_in_r²SCAN_eV": -0.5}], "in_r²SCAN": {"bader_charge_without_and_with_the_hole_e": [-0.73, 0.06], "species'_gain_of_bader_electrons_with_the_hole": 0.15, "range_of_the_like_atoms'_initial-state_shifts_from_this_one_eV": [0.0, 0.32], "correction_for_the_hole's_images_already_included_eV": 2.53}}, {"line": "O 1s", "atom": "O3", "which_is": "surface O bonded to Si, and to Si of the species", "atoms_like_it_with_itself": 2, "bond_lengths_ang": {"Si": [1.63], "species Si": [1.62]}, "height_over_the_clean_face's_outermost_heavy_atom_ang": -0.3, "binding_energy_eV": {"r²SCAN": 538.55, "HSE06": 538.54, "PBEsol": 538.52}, "shifts": [{"from": "the substrate's own line", "eV": {"r²SCAN": 0.34, "HSE06": 0.37, "PBEsol": 0.36}, "initial-state_part_in_r²SCAN_eV": 0.25, "final-state_part_in_r²SCAN_eV": 0.09}], "in_r²SCAN": {"bader_charge_without_and_with_the_hole_e": [-1.61, -0.9], "range_of_the_like_atoms'_initial-state_shifts_from_this_one_eV": [0.0, 0.24], "correction_for_the_hole's_images_already_included_eV": 2.35}}], "agreement_of_the_functionals": {"shifts_whose_sign_they_agree_on": 4, "shifts_whose_sign_they_disagree_on": 0, "their_mean_span": "0.03 eV, or 6% of the shifts' mean size"}, "clean_face's_top_atoms'_binding_energies_in_r²SCAN_eV": ["O bonded to H and Si, 0.0 Å deep: 537.80", "O bonded to H and Si, 0.4 Å deep: 538.92", "Si bonded to 4 O, 1.7 Å deep: 108.88", "O bonded to 2 Si, 2.8 Å deep: 538.15"], "structure": {"about": "In Å, with z along the outward normal. The atoms with lines are numbered, and the rest of the species and the slab's nearest atoms follow.", "cell_ang": [[12.048, 0.0, 0.0], [-0.184, 12.041, 0.0], [0.0, 0.0, 23.0]], "atoms": ["Si1 0.00 0.00 0.00", "Cl2 -0.27 1.30 1.52", "O3 1.33 0.36 -0.84", "Cl 0.18 -1.86 0.76", "Si 1.42 1.59 -1.90", "O -1.27 0.11 -1.04", "H 1.52 -3.59 -0.41", "O -0.07 2.20 -2.05", "O 2.43 2.72 -1.30", "O 1.94 1.05 -3.35", "H -2.40 -1.34 -0.71", "Si -1.51 1.43 -2.01", "O -2.64 -2.26 -0.60", "O 1.52 -4.37 -0.97"]}, "run_times": ["the ground state of a slab in VASP, in PBEsol and then r²SCAN and then HSE06, with its answer to a field (102 atoms): 1,131 s on 16 vCPUs (AMD EPYC).", "a core hole of a slab in VASP, in PBEsol and then r²SCAN and then HSE06, 3 runs (102 atoms): 393 to 748 s each on 16 vCPUs (AMD EPYC, Intel Xeon)."]}